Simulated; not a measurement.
{"formula": "Zr3Cu2Al4", "space_group": "C2/m", "property": "orbital make-up of the electronic states", "method": {"name": "r²SCAN, with Löwdin's projections of the states", "program": "our DFT code", "known_error": "In our tests on 61 crystals, our DFT code and VASP agreed within 0.05 eV on a centre and 1 point on a share nine times in ten, but another choice of orbitals often changes a share by 10 to 60% of itself, and typically moves a centre by 0.1 eV, or by 0.3 for an early metal's d and 0.7 for a metal's p."}, "notes": ["Our DFT code projects the states on free atoms' orbitals, made orthogonal by Löwdin's method, and our own script averages over energy, so counts and shares are approximate.", "A shell's centre is the mean energy of the middle 80% of its filled states, over all its element's atoms, and its marks are the means around their 10% and 90% points. Its count includes its share of the bonds, so a formally empty shell has one too.", "Energies are from the Fermi level, and states are counted down to −12 eV, or −17 for Zr 4d and Al 3p. A shell may have gaps between its marks, so its centre is a mean and needn't be a level. Weight in a distant band can pull a mark far out, and the centre too.", "Densities of states are of both spins, and are converged to about 5%, except beside narrow peaks and in dips. Those at the Fermi level are averaged over about 0.1 eV, so beside a steep edge they take in its tail.", "The rest of the states lies in shells that aren't named, such as most elements' outer s, or in no orbital, as between the atoms. Most metals' empty p shells aren't projected on, so their neighbours' counts and shares take in part of that weight."], "values": {"filled_shells": {"Zr 4d": {"electrons_per_atom": 3.2, "centre_eV": -1.91, "lower_mark_eV": -5.1, "upper_mark_eV": -0.3}, "Cu 3d": {"electrons_per_atom": 9.7, "centre_eV": -3.33, "lower_mark_eV": -3.9, "upper_mark_eV": -2.4}, "Al 3p": {"electrons_per_atom": 2.4, "centre_eV": -2.7, "lower_mark_eV": -6.0, "upper_mark_eV": -0.7}}, "states_at_the_fermi_level_per_eV_per_atom": 0.45, "mean_states_per_eV_per_atom_in_ranges_from_the_fermi_level": {"−1.5 to 0 eV": 0.69, "−0.3 to 0 eV": 0.45, "0 to 0.3 eV": 0.43, "0 to 1.5 eV": 0.39}, "shares_at_the_fermi_level_percent": {"Zr 4d": 67, "Al 3p": 19, "Cu 3d": 7, "the rest": 7}, "states_at_the_fermi_level_per_eV_per_atom_of_its_element": {"Zr 4d": 0.91, "Cu 3d": 0.15, "Al 3p": 0.19}}, "structure": {"cell": {"a": 9.818, "b": 4.312, "c": 8.108, "beta": 115.61}, "sites": [["Zr", "2a", 0, 0, 0], ["Zr", "4i", 0.3422, 0, 0.3275], ["Cu", "4i", 0.3743, 0, 0.7062], ["Al", "4i", 0.0704, 0, 0.3946], ["Al", "4i", 0.2809, 0, 0.937]], "relaxed_in": "r²SCAN", "starting_structure": "a calculated one from the Alexandria database"}, "ground_state": {"method": "r²SCAN", "program": "our DFT code", "energy_above_hull_meV_per_atom": 54, "magnetic_order": "none"}, "notes_on_the_results": {"notes": ["Within 1.5 eV of the Fermi level the density of states, per eV and atom and averaged over about 0.1 eV, is highest (0.86) at −0.55 eV. Within 1.5 eV of the Fermi level it is lowest (0.24) at +0.70 eV."]}, "run_times": {"this_property": ["Our DFT code, r²SCAN single point with density of states (9 atoms, 10×10×10 k-mesh, 18×18×18 k-mesh for the density of states): 65 s on 16 vCPUs (AMD EPYC)."]}}